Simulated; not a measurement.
{"formula": "CsCrF4", "space_group": "P-62m", "property": "magnetic ground state among collinear orders", "method": {"name": "r²SCAN+U (U = 1 eV on Cr)", "program": "dft", "known_error": "On oxides and halides with a U in our tests, it told rightly whether a magnet has a net moment or is an antiferromagnet in 158 of 184, missed measured ordered moments by 0.3 μB on average, and gave an order to 10 of 11 that really have none. Its competing phases and elements may have used one too. Put on one zero, their energies agreed within 0.13 meV per atom in nine of ten, but about one magnetic run in fifty ended in another state."}, "notes": ["The moments are spins alone, and a site's is that within a sphere whose radius is about 0.4 of its atom's shortest bond.", "In our tests on five chlorides and bromides, the gap in r²SCAN with a U was up to 1.5 eV too narrow. We have tested no fluoride, whose gap may be several eV too narrow."], "caution": "Some of these results are doubtful; see the notes after them.", "values": {"magnetic_order": "antiferromagnetic", "kind_of_order_is_decided_in_this_method": true, "net_moment_μB_per_formula_unit": 0.0, "site_moments_μB": {"Cr": [2.35, -2.35]}, "list_of_orders": [{"order": "the ground state's order (spins opposed in 2/3 of the Cr–Cr pairs at 3.75 Å, all at 3.89 Å and 2/3 at 6.63 Å)", "energy_meV_per_magnetic_atom": -16.7}, {"order": "spins opposed in 2/3 of the Cr–Cr pairs at 3.75 Å, all at 3.89 Å and 1/3 at 6.63 Å", "energy_meV_per_magnetic_atom": -16.7}, {"order": "spins opposed in none of the Cr–Cr pairs at 3.75 Å, all at 3.89 Å and 2/3 at 6.63 Å", "energy_meV_per_magnetic_atom": -12.6}, {"order": "spins opposed in none of the Cr–Cr pairs at 3.75 Å, all at 3.89 Å and none at 6.63 Å", "energy_meV_per_magnetic_atom": -12.6}, {"order": "parallel spins", "energy_meV_per_magnetic_atom": 0}]}, "structure": {"cell": {"a": 9.609, "c": 3.881}, "sites": [["Cs", "3f", 0.4272, 0, 0], ["Cr", "3g", 0.7746, 0, 0.5], ["F", "3f", 0.7785, 0, 0], ["F", "3g", 0.1676, 0, 0.5], ["F", "6k", 0.1613, 0.7219, 0.5]], "relaxed_in": "r²SCAN+U (U = 1 eV on Cr)", "starting_structure": "a measured one from the Crystallography Open Database"}, "measured": ["The measured magnetic order is antiferromagnetic, in a 120° structure with k = (1/2, 0, 1/2), at 0.8 K, by elastic neutron scattering, on a polycrystal (Kikuchi et al., arXiv:2212.14280, 2022).", "A real order can be non-collinear, or repeat over a longer distance than any of the few arrangements that are calculated."], "ground_state": {"method": "r²SCAN+U", "program": "dft", "energy_above_hull_meV_per_atom": 0}, "notes_on_the_results": {"notes": ["By their coarse meshes of k-points, the list's energies can be several meV off.", "Spins are opposed in 2/3 of the Cr–Cr pairs at 3.75 Å and in all at 3.88 Å. The pairs that F bridges at over 140° are Cr–F–Cr at 3.75 Å (149°), 2/3 opposed; and Cr–F–Cr at 3.88 Å (178°), all opposed.", "This is the lowest state found from nine collinear starts. The list's distances and energies, per Cr, are from rougher runs with fewer k-points, on the structure relaxed from parallel spins. With the two compared states relaxed and with the full k-points, this state lies 17.3 meV per Cr below parallel spins. The list leaves out further states, from −4.3 up.", "In its magnetic order, a distortion shifts atoms by up to 0.01 Å, which is averaged out in the structure that is given."]}}